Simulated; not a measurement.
{"formula": "Mn2CrO5", "space_group": "P-1", "property": "surface energy and work function", "of": {"face": "(3 -1 2)", "termination": "Mn2CrO5, with Mn2CrO5 at 1.41 Å beneath it as cut"}, "method": {"name": "r²SCAN on a slab", "program": "dft"}, "notes": ["The cut breaks 14.3 Mn–O (1.84 to 2.02 Å) and 7.2 Cr–O (1.94 to 2.03 Å) bonds per nm², for the two new faces together.", "In r²SCAN+U (U = 1.7 eV on Mn and 1 eV on Cr) the crystal has a gap of 0.44 eV. Here it's relaxed and cut without the U, which our slabs keep only for closed shells, or for magnets with a clear gap. The slab's d or f electrons may still have settled in other orbitals than the crystal's, which isn't checked directly.", "The slab is bare and stoichiometric. A learned potential (PET-OMat) chose its cut and starting positions, from which r²SCAN relaxed it.", "The remaining notes are on the crystal's structure and ground state.", "r²SCAN can choose the wrong magnetic order, or give one to a crystal that really has none."], "caution": "Some of these results are doubtful; see the notes after them.", "values": {"surface_energy_J_per_m2": null, "work_function_eV": null}, "structure": {"cell": {"a": 4.952, "b": 5.368, "c": 7.136, "alpha": 108.9, "beta": 91.69, "gamma": 116.31}, "sites": [["Mn", "2i", 0.3713, 0.7307, 0.2843], ["Mn", "2i", 0.378, 0.7674, 0.7896], ["Cr", "1a", 0, 0, 0], ["Cr", "1b", 0, 0, 0.5], ["O", "2i", 0.0135, 0.3746, 0.1603], ["O", "2i", 0.1977, 0.9928, 0.2495], ["O", "2i", 0.2701, 0.8583, 0.5741], ["O", "2i", 0.3477, 0.4012, 0.6573], ["O", "2i", 0.4243, 0.1702, 0.9578]], "relaxed_in": "r²SCAN", "starting_structure": "a calculated one from the Open Quantum Materials Database", "slab": {"atoms": 128, "thickness_A": 11.3, "surface_cell": {"a": 10.37, "b": 10.8, "gamma": 92.8}}}, "ground_state": {"method": "r²SCAN", "program": "dft", "energy_above_hull_meV_per_atom": 34, "magnetic_order": "ferrimagnetic", "kind_of_order_is_decided_in_this_method": false}, "notes_on_the_results": {"notes": ["The slab, or the cell that it's set against, may not have kept the crystal's state of spins and orbitals. So its figures are unreliable, and none is given as a value.", "The remaining notes are on the crystal's structure and ground state.", "The crystal's relaxation began in space group C2/c with 16 atoms in the primitive cell, and didn't keep that symmetry.", "Against the structure on which the magnetic orders were first compared, the lowest one's relaxation strains the crystal by up to 1.8% and shifts atoms by up to 0.11 Å.", "Without a U, the gap in r²SCAN of a compound with moments on an open d shell can be several times too narrow."], "on_the_method": {"known_error": "None applies, since it gives no value."}}, "run_times": {"this_property": ["The learned potential PET-OMat, first guess at the structure, which DFT may not use (16 atoms): 6 s on 4 vCPUs (AMD EPYC).", "The learned potential PET-OMat, screening and relaxations of candidate slabs, 8 runs: from 7 s (at most 96 atoms) to 5.8 min (at most 96 atoms, 15 faces) on 16 vCPUs, summing to 15 min.", "r²SCAN relaxation in a fixed cell, 3 runs (spin-polarised, cell with vacuum): from 18 min to 25 min (both of those: 128 atoms, 16 k-points, 10 steps) on 16 vCPUs (Intel Xeon), summing to 65 min.", "r²SCAN single point, 6 runs (spin-polarised): from 4.2 min (16 atoms, 1,692 k-points) to 17 min (112 atoms, 42 k-points, cell with vacuum) on 16 vCPUs (Intel Xeon), summing to 57 min.", "r²SCAN single point with band energies, 3 runs (spin-polarised, cell with vacuum): from 9.8 min (112 atoms, 42 k-points, bands at 17 k-points) to 25 min (128 atoms, 36 k-points, bands at 14 k-points) on 16 vCPUs (Intel Xeon), summing to 54 min.", "Together these used 51 vCPU-hours.", "These runs were for 3 cuts of its faces together."]}}